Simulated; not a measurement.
{"formula": "FeNiPt", "space_group": "Amm2", "property": "plasma frequency and Fermi velocity", "method": {"name": "r²SCAN", "program": "The DFT code and BoltzTraP2 26.3.1", "known_error": "In our tests on 28 metals, its plasma frequencies missed the measured ones by 13% in the median and were mostly too high, most of all in the magnets Fe and FeSn, at 1.7 and 2.6 times the measured."}, "notes": ["BoltzTraP2 interpolated the bands from 1089 irreducible k-points. The sums over the Fermi surface are at 300 K, without spin–orbit coupling. The plasma frequency is Drude's, unscreened. All electrons are taken to have one mean free path λ, which isn't calculated. Correlations that make electrons heavier are left out.", "These are the figures of the magnetic order that is given, and can change much with that order.", "The remaining notes are on the crystal's structure and ground state.", "r²SCAN puts the magnetic metals Cr, Fe and Co too low in energy beside many of their compounds, so one that has been made can seem unstable, most of all where that element is among its competing phases.", "r²SCAN can give a metal moments that are too large, or that the real one lacks, and can choose the wrong order."], "values": {"plasma_frequency_eV": 5.73, "rms_fermi_velocity_1e5_m_per_s": 5.39, "resistivity_times_mean_free_path_1e-16_ohm_m2": 10.6, "lowest_plasma_frequency_eV": 5.53, "highest_plasma_frequency_eV": 5.89, "resistivity_times_mean_free_path_along_best_axis_1e-16_ohm_m2": 8.89, "resistivity_times_mean_free_path_along_worst_axis_1e-16_ohm_m2": 12.9, "spin_polarisation_of_current_percent": 66}, "structure": {"cell": {"a": 3.783, "b": 3.625, "c": 11.228}, "sites": [["Fe", "2a", 0, 0, 0], ["Fe", "2b", 0.5, 0, 0.1752], ["Ni", "2a", 0, 0, 0.3458], ["Ni", "2b", 0.5, 0, 0.5087], ["Pt", "2a", 0, 0, 0.6663], ["Pt", "2b", 0.5, 0, 0.8443]], "relaxed_in": "r²SCAN", "starting_structure": "a calculated one from the Alexandria database"}, "ground_state": {"method": "r²SCAN", "program": "dft", "energy_above_hull_meV_per_atom": 36, "magnetic_order": "ferromagnetic"}, "notes_on_the_results": {"notes": ["The plasma frequency is 5.89 eV along a, 5.75 along b and 5.53 along c, with a root mean square of 5.73.", "The resistivity times λ is 8.89 × 10⁻¹⁶ Ω m² along a, 10.7 along b and 12.9 along c, with a harmonic mean of 10.6.", "The mean plasma frequency is 5.21 eV for the majority spin and 2.38 eV for the minority spin, which add in squares. In these sums the two spins have 0.14 and 0.42 states per eV and atom, with root-mean-square velocities of 9.93 and 2.57 × 10⁵ m/s. With one relaxation time, the current's spin polarisation is 66%, in favour of the majority spin."]}, "run_times": {"this_property": ["r²SCAN single point with band energies, 6 runs (6 atoms, 1,200 k-points, spin-polarised): from 23 s (bands at 168 k-points) to 39 s (bands at 320 k-points) on 16 vCPUs (AMD EPYC), summing to 3.4 min.", "BoltzTraP2, band interpolation and Boltzmann transport, 3 runs (6 atoms, 11 bands): from 19 s (430 irreducible k-points) to 40 s (1,089 irreducible k-points) on 4 vCPUs (AMD EPYC), summing to 80 s.", "Together these used 59 vCPU-minutes."]}}